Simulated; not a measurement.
{"formula": "Fe3Ni2", "space_group": "R-3m", "property": "magnetic moments under pressure", "method": {"name": "r²SCAN, from cells of slightly less and more volume with the shape and atoms relaxed, at 0 K", "program": "dft", "known_error": "In our tests of r²SCAN on three strongly magnetic metals, the net moment's fall with pressure was within 12% of the measured one in two of them, but three times too small in YFe₂, and in 29 crystals whose d ln m/d ln V was 1 or more, another meta-GGA found no magnetic order in half, and typically differed by a factor of two in the rest."}, "notes": ["The remaining notes are on the crystal's structure and ground state.", "r²SCAN puts the magnetic metals Cr, Fe and Co too low in energy beside many of their compounds, so one that has been made can seem unstable, most of all where that element is among its competing phases.", "r²SCAN can give a metal moments that are too large, or that the real one lacks, and can choose the wrong order."], "caution": "Some of these results are doubtful; see the notes after them.", "values": {"log_moment_slope_with_log_volume": 0.46, "hydrostatic_bulk_modulus_GPa": 187}, "measured": ["Measured on Fe0.60Ni0.40 (alloy, Fm-3m): bulk modulus 129 GPa (paramagnetic-state modulus)."], "structure": {"cell": {"a": 2.53, "c": 30.892}, "sites": [["Fe", "3a", 0, 0, 0], ["Fe", "6c", 0, 0, 0.2013], ["Ni", "6c", 0, 0, 0.3995]], "relaxed_in": "r²SCAN", "starting_structure": "a calculated one from the Alexandria database"}, "ground_state": {"method": "r²SCAN", "program": "dft", "energy_above_hull_meV_per_atom": 105, "magnetic_order": "ferromagnetic"}, "notes_on_the_results": {"notes": ["With 2% less and more volume (steps of 0.02 in ln V), and the shape and atoms relaxed, in the same magnetic order, the pressure changes by +3.89 and −3.58 GPa, which is a bulk modulus of 187 GPa. Each 1% of volume changes a by 0.37% and c by 0.27%.", "The integral of the spin density's size, which is 2.22 μB per atom, changes by −0.96% when squeezed and by +0.89% when stretched, so d ln m/d ln V is 0.46. The net moment changes by −0.072 and +0.064 μB per formula unit.", "Its elastic constants didn't settle whether the structure is mechanically stable, and these results are for it with its symmetry kept.", "The remaining notes are on the crystal's structure and ground state.", "Another structure of this formula, one from the Materials Project in space group P4/mmm, lies 87 meV per atom below the crystal."]}, "run_times": {"this_property": ["r²SCAN relaxation in a fixed cell, 7 runs (5 atoms, 1,600 k-points, spin-polarised): from 6 s to 17 s (both of those: 1 step) on 16 vCPUs, summing to 89 s."]}}